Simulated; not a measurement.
{"defect": "a vacancy of O", "place": "2.0 Å from the electrode's outer plane at interface 2", "stack": "amorphous ZrO₂ between TiN(001) electrodes with 5.2 more O per nm²", "series": ["A vacancy of O, in a stack of amorphous ZrO₂ between TiN(001) electrodes with 5.2 more O per nm², by its depth", "A vacancy of O at the interface, for amorphous ZrO₂ between electrodes, by the electrode"], "model": "The clean cell has 298 atoms and an area of 116 Å², with sides of 10.8 and 10.8 Å. It repeats the electrode and the oxide with no vacuum, so it's a shorted capacitor with two interfaces, whose outer planes of metal are 19.7 Å apart. The electrode is 5 atomic planes of rock-salt TiN(001). It has r²SCAN's lattice. The oxide has 6 O atoms beyond its formula for each interface. So thin a glass lies partly in layers along the electrodes. The learned potential PET-MAD melted the oxide and cooled it over 19 ps to its bulk's density, with springs that kept the electrode whole and the layers from mixing. r²SCAN took the lowest of 3 such stacks, tried 28 local disturbances on it (none of the last round lowered it by over 0.06 eV), and relaxed its atoms and period. It is one model, and a real interface has many structures. A barrier comes from a straight line through the oxide's inner potentials, extended towards the metal, though in a glass they can bend. ", "method": "Plane-wave PAW DFT, with waves that fade out about a cutoff of 510 eV and end at 561, a shifted 2×2×1 k-mesh and 0.2 eV of Gaussian smearing, extrapolated to none. The meta-GGA r²SCAN relaxed all the atoms. The screened hybrid HSE06, the meta-GGA LAK and the GGA PBEsol are single points on its structures. Each functional's last run had a search for lower electronic states, and a free spin unless a note says otherwise. A hybrid gives the oxide the widest gap of these, and is the least suited to the metal. The learned potential PET-MAD relaxed 8 starts at this site. r²SCAN relaxed 1 of the resulting forms. Before r²SCAN's lowest form was chosen, another learned potential relaxed 64 distortions of the best so far, which gave no new form to try. The lattice is the clean stack's. Every formation energy includes r²SCAN's step to a 4×4×1 mesh, which is +0.14 eV. The oxide's band edges are its bulk's in the same functional, lined up by the potential at its inner atoms. A glass's lie in the tails of its bands. The cell is neutral, so any charge on the defect comes from the electrodes, whose Fermi level sets it. Every value is for this cell's 8.6 × 10¹³ defects per cm², with no correction to a lone defect. Inside the oxide that density favours smaller charges, lowers a positive defect's levels and raises a negative one's. No value has vibrations or temperature.", "known_errors": "Against 10 measured barriers for electrons, in stacks with stoichiometric interfaces, HSE06 was 1.34 eV off on average (42% of their size), mostly too low. That failed our check, as it did no better between like cases than predicting no change. Against 8 measured barriers for electrons, in stacks with oxidised interfaces, HSE06 was 0.80 eV off on average (25% of their size), mostly too low. That failed our check, as it did no better between like cases than predicting no change. A defect's shift of the barrier had the measured sign in 9 of 9 cases in HSE06, as a median over sites, though 7 of those medians were under 0.1 eV. No formation energy or size of a shift was checked. Where this model's barriers differ from a real gate's, a defect inside the oxide can take another charge there, and its energy differs by about its charge times that. In r²SCAN, doubling the cell's area (at one k-point) lowered the formation energies of charged defects inside the oxide by 0.07 to 0.21 eV in HfO₂ (four cases, averaging 3.5% of their mean size) and by 0.4 to 0.5 eV in SiO₂ (three, 23%). It moved two in amorphous Al₂O₃ by −0.1 and +0.7 eV, the second of which had rebuilt the small cell's glass, and two at an interface by up to 0.06 eV. A harder search, from other random starts, agreed within 0.02 eV in 22 of 23 sampled cases, and lowered one O vacancy in a glass by 1.4 eV (23%). Both used only PET-MAD. Further starts from another learned potential lowered 5 of 50 cases by over 0.1 eV, by a median of 0.4 eV (19%) and up to 4.8, and the method says whether this case had those. No search annealed, so a lower form can still be missed, above all in a glass.", "notes": ["In every relaxation with r²SCAN the vacancy hopped or its surroundings rebonded, so those values are of what it became. The place, bonds and peaks given are the first site's, and it may now lie several Å from there.", "In r²SCAN O276 has left its site, 2.0 Å from the electrode's outer plane at interface 2, for a place 2.1 Å away and 2.0 Å from the electrode's outer plane at interface 2. So the values are of the defect together with that rearrangement.", "In r²SCAN the bonding also changed over 5 Å from the defect (9 bonds), which is particular to this model, and the bands' shifts include that dipole. Atoms there moved by up to 0.8 Å, so in another cell the energy could differ by half an eV or more."], "conventions": "A formation energy exchanges atoms with O₂ molecules. Edges and peaks count from the Fermi level, and the near atoms' places from the defect, with z rising through the oxide from interface 1 to 2. The barrier runs from the Fermi level to the oxide's conduction edge. The bands' shift fades towards a far electrode because the two are shorted. A peak is one in the density of Kohn–Sham states on the oxide's atoms near the defect, between −5 and +2.8 eV, and isn't a charge transition level. An orbital of both spins that lay wholly on those atoms would count as two states. The energy of moving this site's O atom elsewhere is the vacancy's formation energy plus that of the O in its new place, in a separate cell with r²SCAN's structure, so the two don't interact. A negative scavenging energy means that the electrode's interior would take it. An O that is added at the interface often takes another's site and pushes that one along it or into the oxide, so its energy depends on this model's structure.", "the_site_in_the_clean_stack_in_r²SCAN": [{"atom": "O298", "bonds_angstrom": ["Ti 1.96", "Zr 2.02", "Zr 2.10"], "bader_charge": -1.28}], "formation_energy_eV": {"HSE06": 1.31, "LAK": 1.75, "r²SCAN": 1.66, "PBEsol": 1.37}, "scavenging_energies_eV": {"on an inner site of the electrode's N, which is pushed towards the interface or into it": {"HSE06": 1.14, "LAK": 1.79, "r²SCAN": 1.47, "PBEsol": 0.95}, "in a vacancy of N that the electrode already has": {"HSE06": -3.03, "LAK": -2.86, "r²SCAN": -3.08, "PBEsol": -3.03}}, "moving_its_O_to_the_nearer_interface_eV": {"HSE06": 0.08, "LAK": 0.01, "r²SCAN": 0.03, "PBEsol": 0.05}, "electron_barrier_of_the_clean_interface_eV": {"HSE06": 1.95, "LAK": 1.61, "r²SCAN": 1.62, "PBEsol": 1.4}, "agreement_of_the_functionals": {"formation_energy": "the same sign in all, with a spread of 0.44 eV, or 29% of its mean size"}, "relaxed_structure": {"r²SCAN": {"bonds_angstrom": {"Ti21": {"O276": 1.97, "N18": 2.1, "N17": 2.1, "N10": 2.12, "N39": 2.14, "N9": 2.15}, "Zr147": {"O281": 2.08, "O157": 2.09, "O276": 2.1, "O192": 2.12, "O295": 2.2, "O137": 2.25, "N10": 2.72}, "Zr134": {"O153": 1.88, "O193": 2.03, "O297": 2.07, "O276": 2.09, "O239": 2.16}}, "distances_across_the_vacancy_angstrom": {"Ti21–Zr134": {"now": 3.53, "clean": 3.4}, "Ti21–Zr147": {"now": 3.45, "clean": 3.53}, "Zr147–Zr134": {"now": 3.6, "clean": 3.6}}, "new_bonds_between_host_atoms_angstrom": {"Ti21–O276": 1.97, "N23–Zr254": 2.81, "Ti26–N51": 2.23, "Zr147–O276": 2.1, "Zr173–O269": 2.82, "Zr191–O261": 2.58, "Zr233–O246": 2.63, "O251–Zr254": 2.16}, "broken_bonds_angstrom": {"Ti25–O276": 3.7, "Ti26–O241": 3.54, "O142–Zr173": 2.94, "Zr191–O251": 2.85, "O193–Zr254": 3.24, "Zr226–O276": 3.57, "Zr254–O293": 3.47}, "largest_move_of_a_host_atom_angstrom": {"within 5 Å": 2.17, "beyond": 0.8}, "near_atoms_angstrom": {"O276": [-0.19, -0.31, -0.01], "Zr147": [-0.41, 1.67, -0.7], "Ti21": [-0.16, -0.53, 1.95], "Zr134": [0.8, -1.67, -1.25], "O157": [1.48, 2.08, 0.09], "N10": [-0.56, 1.56, 2.02], "O295": [-2.48, 1.34, -0.02], "N9": [1.95, -0.13, 2.06], "O153": [1.76, -0.41, -2.25], "O239": [-1.04, -1.74, -2.39], "N18": [-2.21, -0.94, 2.07], "Ti14": [1.55, 1.96, 1.97], "O297": [2.24, -2.41, 0.04], "N17": [0.25, -2.59, 2.09], "O281": [0.74, 2.4, -2.26], "Ti22": [-2.65, 1.12, 1.82], "O241": [-1.67, -3.13, 0.01], "O137": [-1.77, 1.91, -2.48], "O192": [-1.12, 3.56, -0.06], "N39": [-0.15, -0.53, 4.09], "O193": [1.1, -3.48, -2.12]}}}, "electrons": {"HSE06": {"oxide_edges_nearest_the_defect_in_the_clean_stack_eV": {"valence": -3.11, "conduction": 1.95}, "those_edges_as_the_layer_of_defects_shifts_them_eV": {"valence": -3.26, "conduction": 1.81}, "peaks_that_it_adds_in_that_gap": "none found", "bader_electrons_gained_by_the_electrode": 1.05, "bader_charges": {"Ti21": 2.09, "Zr147": 2.7, "Zr134": 2.66}, "their_changes_from_the_clean_stack": {"Ti21": -0.02, "Zr147": 0.01, "Zr134": -0.04}, "spin_on_the_near_atoms_muB": 0.0, "shift_of_the_oxide's_bands_eV_by_distance_from_that_interface": {"5 Å": -0.14, "7 Å": -0.15, "10 Å": -0.12, "13 Å": -0.1, "16 Å": -0.08}}, "LAK": {"oxide_edges_nearest_the_defect_in_the_clean_stack_eV": {"valence": -2.48, "conduction": 1.61}, "those_edges_as_the_layer_of_defects_shifts_them_eV": {"valence": -2.6, "conduction": 1.5}, "peaks_that_it_adds_in_that_gap": "none found", "bader_electrons_gained_by_the_electrode": 1.02, "bader_charges": {"Ti21": 2.09, "Zr147": 2.69, "Zr134": 2.64}, "their_changes_from_the_clean_stack": {"Ti21": -0.01, "Zr147": 0.01, "Zr134": -0.05}, "spin_on_the_near_atoms_muB": 0.0, "shift_of_the_oxide's_bands_eV_by_distance_from_that_interface": {"5 Å": -0.1, "7 Å": -0.13, "10 Å": -0.11, "13 Å": -0.09, "16 Å": -0.08}}, "r²SCAN": {"oxide_edges_nearest_the_defect_in_the_clean_stack_eV": {"valence": -2.38, "conduction": 1.62}, "those_edges_as_the_layer_of_defects_shifts_them_eV": {"valence": -2.49, "conduction": 1.5}, "peaks_that_it_adds_in_that_gap": "none found", "bader_electrons_gained_by_the_electrode": 1.02, "bader_charges": {"Ti21": 2.03, "Zr147": 2.65, "Zr134": 2.61}, "their_changes_from_the_clean_stack": {"Ti21": -0.02, "Zr147": 0.0, "Zr134": -0.04}, "spin_on_the_near_atoms_muB": 0.0, "shift_of_the_oxide's_bands_eV_by_distance_from_that_interface": {"5 Å": -0.12, "7 Å": -0.13, "10 Å": -0.11, "13 Å": -0.09, "16 Å": -0.07}}, "PBEsol": {"oxide_edges_nearest_the_defect_in_the_clean_stack_eV": {"valence": -2.09, "conduction": 1.4}, "those_edges_as_the_layer_of_defects_shifts_them_eV": {"valence": -2.2, "conduction": 1.28}, "peaks_that_it_adds_in_that_gap": "none found", "bader_electrons_gained_by_the_electrode": 0.96, "bader_charges": {"Ti21": 1.92, "Zr147": 2.54, "Zr134": 2.5}, "their_changes_from_the_clean_stack": {"Ti21": -0.02, "Zr147": 0.0, "Zr134": -0.04}, "spin_on_the_near_atoms_muB": 0.0, "shift_of_the_oxide's_bands_eV_by_distance_from_that_interface": {"5 Å": -0.11, "7 Å": -0.12, "10 Å": -0.1, "13 Å": -0.08, "16 Å": -0.07}}}, "run_times": ["search of the defect's forms with the learned potential PET-MAD, 5 runs (297 to 299 atoms): 159 to 571 s each on 16 vCPUs (AMD EPYC, Intel Xeon).", "relaxation with r²SCAN, 20 runs (297 to 299 atoms): 122 to 925 s each on 16 vCPUs (AMD EPYC, Intel Xeon).", "single point with r²SCAN, 12 runs (297 to 299 atoms): 236 to 1,132 s each on 32 vCPUs (AMD EPYC, Intel Xeon).", "relaxations with a learned potential, and not DFT, 5 runs (297 to 299 atoms): 11 to 18 s each on one shared H100.", "single point with HSE06, 6 runs (297 to 299 atoms): 173 to 221 s each on one H200.", "single point with LAK, 6 runs (297 to 299 atoms): 547 to 1,305 s each on 32 vCPUs (AMD EPYC, Intel Xeon).", "single point with PBEsol, 6 runs (297 to 299 atoms): 417 to 1,235 s each on 32 vCPUs (AMD EPYC, Intel Xeon).", "survey of an interstitial's places with the learned potential PET-MAD, 2 runs (299 atoms): 156 to 189 s each on 16 vCPUs (AMD EPYC)."]}